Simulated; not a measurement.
{"formula": "Sr5ZrTi4O15", "space_group": "R-3m", "property": "large polarons", "method": {"name": "r²SCAN, by Fröhlich's model and Feynman's solution of it, from the band masses, the Born charges and the vibrations at Γ", "program": "dft", "known_error": "In our tests on six simple semiconductors and halides, the electrons' coupling lay within 20% of the value that follows from measurements in five (listed by Devreese, arXiv:cond-mat/0004497) and was half of it in CuCl (whose measured phonon we took from memory), and holes, edges of d or f bands and compounds of Pb, Bi or Po weren't tested."}, "notes": ["The remaining notes are on the crystal's structure and ground state.", "The gap in r²SCAN is typically 20 to 30% too narrow, by our tests."], "caution": "The crystal's structure or ground state is in some doubt; see the notes after the results.", "structure": {"cell": {"a": 5.588, "c": 34.314}, "sites": [["Sr", "3a", 0, 0, 0], ["Sr", "6c", 0, 0, 0.2027], ["Sr", "6c", 0, 0, 0.3979], ["Zr", "3b", 0, 0, 0.5], ["Ti", "6c", 0, 0, 0.0983], ["Ti", "6c", 0, 0, 0.3004], ["O", "9e", 0.5, 0, 0], ["O", "18h", 0.1617, 0.8383, 0.1312], ["O", "18h", 0.1658, 0.8342, 0.7321]], "relaxed_in": "r²SCAN", "starting_structure": "a calculated one from the Materials Project"}, "values": {"electron_frohlich_coupling": null, "electron_polaron_binding_meV": null, "electron_polaron_mass_m_e": null, "hole_frohlich_coupling": null, "hole_polaron_binding_meV": null, "hole_polaron_mass_m_e": null, "mean_longitudinal_polar_phonon_meV": null}, "ground_state": {"method": "r²SCAN", "program": "dft", "energy_above_hull_meV_per_atom": 15, "magnetic_order": "none"}, "notes_on_the_results": {"notes": ["A vibration at Γ is imaginary, at 82i cm⁻¹, so the crystal would distort. That vibration's kinetic energy is 100% O. The model can't be solved with that vibration. ε∞, which doesn't depend on the vibrations, is 5.28.", "The remaining notes are on the crystal's structure and ground state.", "Only estimates put some other structures of this formula higher, so one may still be lower. They rest partly on a stored DFT result in the DFT code's r²SCAN+rVV10, shifted by a fit to the scale of the DFT code's r²SCAN, and partly on a structure that a learned potential relaxed, and DFT didn't."]}, "run_times": {"this_property": ["r²SCAN DFPT Γ-point phonons, permittivity and Born charges with their ground state (25 atoms, 50 k-points, further k-points of its own for the field's response): 77 s on 16 vCPUs (AMD EPYC).", "r²SCAN single point with band energies, 2 runs (25 atoms, 32 k-points, bands at 56 k-points): 10 to 17 s each on 16 vCPUs (AMD EPYC).", "Together these used 28 vCPU-minutes."]}}